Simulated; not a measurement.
{"step": "COOH* → CO2* + H*", "face": "HfN(100)", "about": "Part of a network of reactions for the thermal atomic layer deposition of HfN on itself. The slab was cut from the crystal at rev-vdW-DF2's lattice (a = 4.529 Å), and is 6.9 Å thick, with its lowest 50% of atoms held and Hf and N outermost. In rev-vdW-DF2 it had the lowest surface energy of 6 endings with the film's own formula, of 6 low-index faces that aren't polar, each in its smallest cell. In rev-vdW-DF2's tests of this slab with Cl, CO and an adatom, a finer k-mesh than the energies' moved an energy of adsorption by up to 0.02 eV (1.1%), a wider cell (where the site was the same) by 0.01 eV (0.6%), and more held layers by 0.07 eV (3.0%), where the percentages are of those energies' mean size. Its low work function can bring the program's warning of density in the vacuum, but 7.5 Å more vacuum moved the energies of NH₃, NH₂ and Br by at most 0.001 eV (0.1% of their binding). Vibrations are taken on a rigid slab, so by the reduced mass the stretch of a bond to one of its N, other than H's, can be a quarter or more too low.", "method": "Plane-wave PAW DFT in our DFT code. rev-vdW-DF2 made the structures and vibrations, from starts that learned potentials proposed, and r²SCAN+rVV10, optB88-vdW and RPBE are single points on those structures. optB88-vdW is close kin to rev-vdW-DF2, so their agreement shows little, and RPBE has no dispersion, so it binds large fragments too weakly. A star marks what is adsorbed. Each fragment is alone in its cell on a clean face, where a film that grows is crowded and rough. Energies are electronic, with no zero-point energy unless they say so. The slab is Hf40N40, with its lowest 40 atoms held, in a cell of 1.03 nm² by 25 Å, with a dipole correction. Its k-mesh is 2×2 shifted for structures and 3×3 for energies, which are extrapolated from a Gaussian smearing of 0.2 eV. Each energy had a search for lower electronic states. rev-vdW-DF2's also tested for a magnet, and the other methods have spin only where it found one. Wavenumbers are with the slab held still, so by the reduced mass the stretch of a bond to one of its atoms is too low, by up to about half where that atom is much the lighter. Reactants and products are each at their lowest found, and apart, from runs that aren't among those timed here. Atoms count as bonded within 1.22 times the sum of their covalent radii plus 0.1 Å, and hollows of different stacking aren't told apart.", "search": "The learned potential PET-MAD began 18 scans and 40 guesses with the bonds half made, and refined the lowest, which it also tried at 24 other places. Another learned potential climbed from 32 copies of the lowest tops. DFT tried 3 of the lowest paths, and a lower one may exist. Moves between sites and conformers are taken to be faster than the step. One calculator jumped between all these structures, which is the likely cause of any warning on its trajectory's energy.", "known_errors": ["Against 15 barriers of small molecules on Ru, Rh, Ir and NiAl, derived from measurements (three are those of functionals that match molecular beams, one of them RPBE), the mean absolute error was 0.41 eV (46% of the mean size) in rev-vdW-DF2, 0.50 (55%) in r²SCAN+rVV10, 0.35 (39%) in optB88-vdW and 0.16 (18%) in RPBE. On average rev-vdW-DF2 put the 7 from the gas 0.56 eV (77%) too low, the 5 splittings on the surface 0.29 eV (31%) too low and the 3 recombinations 0.28 eV (22%) too high. In rev-vdW-DF2, 29 differences between them of over 0.2 eV (0.87 on average) were 58% off, and 86% had the right sign. So rev-vdW-DF2 missed our pass mark (0.2 eV and 25%, with differences under 50% off and 85% right in sign). RPBE met it. Trends between faces are barely tested. No measured case had a halogen, a precursor or a large ligand, or was on Mo or a silicide.", "A random 162 steps were searched again on PET-MAD alone, about three times as hard and from another seed. In rev-vdW-DF2 its top was over 0.1 eV lower (about 14% of a typical barrier) in 24, and that much higher in 11. Only 10 of the lower ones were converged saddles that lead to the products, and those were at most 0.5 eV lower.", "As a test of the program alone, VASP made r²SCAN+rVV10 single points on the same structures for 1099 steps of smaller fragments without spin. Its barriers differed from our DFT code's by a mean 0.004 eV (0.6% of their mean size), and by at most 0.03."], "outcome": "The top is a saddle that was converged on DFT's forces, with a negative curvature along its mode. DFT relaxations from its two sides gave the structures before and after it. Those could stop at 0.05 eV/Å, so either may be a shelf and no true minimum.", "top_above_the_reactants_eV": {"rev-vdW-DF2": 1.09, "r²SCAN+rVV10": 1.02, "optB88-vdW": 1.04, "RPBE": 1.29, "range": "0.27 eV, 24% of their mean size (0.07 eV without RPBE)"}, "reaction_energy_eV": {"rev-vdW-DF2": -0.57, "r²SCAN+rVV10": -0.89, "optB88-vdW": -0.69, "RPBE": -0.58, "range": "0.32 eV, 47% of their mean size (0.32 eV without RPBE)", "signs": "agree"}, "rates": {"about": "By transition-state theory, at kT/h over the highest in free energy of the top and the two sides, with no tunnelling, diffusion or count of equivalent paths. Where two fragments meet, a constant is per site, and is to be multiplied by both coverages. The adsorbate's atoms vibrate harmonically on a rigid slab, with imaginary modes and those under 50 cm⁻¹ raised to that, which understates the entropy of what is loosely bound.", "°C": [200, 300, 400], "forward": {"rev-vdW-DF2_zero_point_change_to_the_top_eV": -0.21, "rev-vdW-DF2_prefactor_over_the_top_at_300_°C_per_s": "2.8e+12", "log10_rate_constant_per_s": {"rev-vdW-DF2": [3.1, 4.8, 6.0], "r²SCAN+rVV10": [3.8, 5.4, 6.5], "optB88-vdW": [3.6, 5.2, 6.3], "RPBE": [0.9, 3.0, 4.4], "range": [2.9, 2.4, 2.1], "range_without_RPBE": [0.7, 0.6, 0.5]}}, "backward": {"rev-vdW-DF2_zero_point_change_to_the_top_eV": -0.06, "rev-vdW-DF2_prefactor_over_the_top_at_300_°C_per_s": "3.4e+12", "log10_rate_constant_per_s": {"rev-vdW-DF2": [-4.5, -1.5, 0.6], "r²SCAN+rVV10": [-7.2, -3.7, -1.3], "optB88-vdW": [-5.2, -2.1, 0.1], "RPBE": [-6.8, -3.4, -1.0], "range": [2.7, 2.2, 1.9], "range_without_RPBE": [2.7, 2.2, 1.9]}}}, "in_rev-vdW-DF2": {"apart": {"COOH*": "O to 1 Hf; C to 1 Hf", "H*": "H to 1 Hf", "CO2*": "O to 1 Hf (×2); C to 2 Hf"}, "along_the_path": {"before": {"eV_against_the_top_on_the_structures_mesh": -1.1, "parting_O3–H4_Å": 0.99, "bonded": "O to 1 Hf; C to 1 Hf"}, "top": {"eV_against_the_top_on_the_structures_mesh": 0.0, "parting_O3–H4_Å": 1.32, "bonded": "O to 1 Hf (×2); C to 2 Hf; H to 1 Hf"}, "after": {"eV_against_the_top_on_the_structures_mesh": -1.32, "parting_O3–H4_Å": 3.22, "bonded": "O to 1 Hf (×2); C to 3 Hf; H to 1 Hf"}}, "at_the_top": {"bonds_to_the_slab_Å": {"O1–Hf(s)": [2.13], "C2–Hf(s)": [2.33, 2.79], "O3–Hf(s)": [2.65], "H4–Hf(s)": [2.33]}, "own_bonds_Å": {"O1–C2": 1.33, "C2–O3": 1.33}, "bader_charge_e": -1.37, "bader_charges_e": {"O1": -1.19, "C2": 0.92, "O3": -1.09, "H4": -0.01}, "work_function_eV": {"clean": 2.87, "with_it": 3.76}, "d_band_centre_of_the_bonded_atoms_when_clean_eV": 1.44, "largest_move_of_a_slab_atom_Å": 0.28, "wavenumbers_cm-1": "1357i 123 189 213 267 357 546 635 731 1007 1112 1181", "structure_Å": "O1 0.00 0.00 2.05; C2 -1.05 -0.79 1.85; O3 -0.90 -2.04 2.24; H4 0.28 -2.44 1.78; Hf(s) 0.64 0.58 0.10; Hf(s) -2.38 -0.39 -0.03; Hf(s) -1.31 -3.38 0.00; Hf(s) 1.70 -2.46 -0.06"}}, "run_times": ["a search for a fragment's poses with the learned potential PET-MAD (84 atoms): 446 s on 16 vCPUs (AMD EPYC).", "a search for a step's saddles with the learned potential PET-MAD (84 atoms): 1,045 s on 16 vCPUs (AMD EPYC).", "rev-vdW-DF2 search for a saddle and its ends in our DFT code, with the learned potential PET-MAD choosing the steps (84 atoms): 935 s on 16 vCPUs (AMD EPYC).", "rev-vdW-DF2 relaxation of a slab in our DFT code (80 atoms): 41 s on 16 vCPUs (AMD EPYC).", "rev-vdW-DF2 single point on a slab in our DFT code, with a search for lower electronic states, 3 runs (80 to 84 atoms): 50 to 707 s each on 16 vCPUs (AMD EPYC, Intel Xeon).", "r²SCAN+rVV10 single point on a slab in our DFT code, with a search for lower electronic states, 2 runs (80 to 84 atoms): 185 to 463 s each on 16 vCPUs (AMD EPYC, Intel Xeon).", "optB88-vdW single point on a slab in our DFT code, with a search for lower electronic states, 2 runs (80 to 84 atoms): 68 to 178 s each on 16 vCPUs (AMD EPYC, Intel Xeon).", "RPBE single point on a slab in our DFT code, with a search for lower electronic states, 2 runs (80 to 84 atoms): 60 to 89 s each on 16 vCPUs (AMD EPYC).", "searches for saddles and their ends with a learned potential, and not DFT (84 atoms): 15 s on one shared H100.", "rev-vdW-DF2 force constants of an adsorbate by finite differences in our DFT code (84 atoms): 482 s on 16 vCPUs (AMD EPYC)."]}